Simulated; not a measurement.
{"subject": "Segregation of Ru in place of Si to the coincidence interface of C54 TiSi2(001) with Si-terminated 3C-SiC(111)", "series": ["Guests in place of Si at the coincidence interface of C54 TiSi2(001) with Si-terminated 3C-SiC(111), in which the guest changes", "Ru in place of Si at the interfaces of TiSi2 (C54), in which the other material or the faces that meet changes"], "method": "Plane-wave PAW r²SCAN, at a cutoff of 450 eV, with no spin–orbit coupling, zero-point energy or entropy. The periodic cell has 119 sites and one guest for every 0.59 nm² of the interface, 8.2 Å from its images. Its size is fixed, and its second interface, whose atoms are held, is 14.9 Å away across the TiSi2. The learned potential PET-MAD proposed forms at the interface from 62 starts. r²SCAN relaxed 6 of those forms, mostly the likeliest to be lowest. The perfect crystal, in a cell of 96 sites, was searched likewise. Throughout, the perfect crystal included, the guest replaces one Si atom. It may prefer another sort of site, which isn't compared here. A guest beside a vacancy wasn't tried, and a large one may lie lower there. Nor was it tried on the sites of the SiC or inside that, where it may lie lower. Relaxations ran to 0.015 eV/Å, looser than the program's default, on 6 k-points with a Gaussian smearing of 0.25 eV. Each energy is a single point on 39 k-points, at a smearing of 0.15 eV, with a search for lower electronic states, extrapolated to no smearing. In those the program solves a few k-points and interpolates to the rest, which isn't its default, and the search's trials take a coarser mesh. The other cells' meshes are about as dense. The other methods are such single points on r²SCAN's lowest structures, scaled to their own volume of TiSi2: PBEsol (390 eV, lengths × 0.996) and RPBE (390 eV, lengths × 1.0114). Neighbours are an element's atoms up to 1.25 times as far as its nearest. A segregation energy is a form's energy less that of the guest's lowest form in the perfect crystal, so a negative one means that the interface binds it. Whether the guest would dissolve or precipitate isn't tested.", "known_errors": "In our tests on 6 cases at interfaces, twice the area moved the lowest segregation energy by 0.04 eV on average (8% of the mean size, and at most 0.11 eV), and the change in the work of separation by 0.07 eV on average (8% of the mean size, and at most 0.18 eV). Harder searches on other potentials found a form over 0.05 eV lower, in the bulk or at the interface, in none of 20 random cases, and on the faces in 4 of 20. None of those tests had a compound wire or SiO2. ", "lab_check": "Too few measurements could be compared to pass or fail our segregation energies at interfaces. Against the only one, a loosely measured enthalpy at Al's interface with Al₂O₃, r²SCAN bound the guest too weakly, by 57% of the measured size.", "clean_interface": {"method": "r²SCAN", "surface_cells_of_wire_and_partner": [3, 7], "angle_between_their_shortest_lattice_vectors_deg": 10.7, "wire_strain_percent": 0, "partner_principal_strains_percent": [1.6, 1.0], "wire_thickness_A": 14.9, "partner_thickness_A": 10.3, "wire_atoms_in_a_full_layer": 9, "wire_atoms_added_at_the_interface": 0, "wires_outer_layers": [{"atoms": 9, "spacing_from_the_partners_first_layer_A": 2.26}], "pairs_across_the_interface": {"Si-C": {"shortest_A": 3.11}, "Si-Si": {"shortest_A": 2.36, "within_2.66_A": {"pairs_per_nm2": 10.2, "mean_A": 2.51}}, "Ti-C": {"shortest_A": 2.49, "within_2.83_A": {"pairs_per_nm2": 3.4, "mean_A": 2.57}}, "Ti-Si": {"shortest_A": 2.61, "within_3.25_A": {"pairs_per_nm2": 15.3, "mean_A": 2.81}}}, "work_of_separation_J_m2": 2.83, "parted_face": "The faces keep the interface's own arrangement or number of atoms, so they aren't both perfect.", "work_of_adhesion_against_a_perfect_face_J_m2": 2.8, "work_of_parting_one_layer_within_the_wire_J_m2": 2.85, "found_by": "learned potentials' searches over translations and the number of the wire's formula units, with the lowest forms relaxed in r²SCAN. The orientation and termination were chosen, and the interface was kept sharp.", "antisites": "The clean interface already has Ti on a site of the crystal's Si (0.8 Å from the plane) and Si on a site of the crystal's Ti (1.4 Å from the plane). Sites here are named by their atoms in the clean cell. So a guest or vacancy in such an atom's place is really on the other sublattice, and its binding includes that antisite's removal, while the other element in its place restores the crystal's order."}, "in_the_perfect_crystal": [{"form": "in place of Si", "r²SCAN": {"site_without_the_guest": {"neighbours": "5 Si at a mean 2.66 Å and 5 Ti at a mean 2.67 Å", "Voronoi_volume_A3": 13.9}, "guest_to_neighbours_A": {"Ti": [2.54, 2.55, 2.55, 2.87, 2.88], "Si": [2.55, 2.55, 2.63, 2.63, 2.79, 2.99, 2.99]}, "guest_Voronoi_volume_A3": 13.6, "largest_move_of_the_host_A": 0.17, "guest_Bader_charge_e": -0.93, "guest_Hirshfeld_moment_muB": 0.0}, "PBEsol": {"guest_Hirshfeld_moment_muB": 0.0}, "RPBE": {"guest_Hirshfeld_moment_muB": 0.0}}], "at_the_interface": [{"form": "in place of Si, 1.4 Å from the plane (the roomiest site)", "such_places_per_nm2": 1.7, "r²SCAN": {"site_without_the_guest": {"neighbours": "6 Si at a mean 2.65 Å, 2 Ti at a mean 2.67 Å and 3 C at a mean 3.68 Å", "Voronoi_volume_A3": 15.4}, "guest_off_that_site_A": 0.36, "guest_to_neighbours_A": {"Si": [2.39, 2.43, 2.46, 2.65, 2.66, 2.71, 2.71, 2.85], "Ti": [2.62, 3.01, 3.16]}, "guest_Voronoi_volume_A3": 13.8, "largest_move_of_the_host_A": 0.65, "guest_Bader_charge_e": -0.99, "guest_Hirshfeld_moment_muB": 0.0, "segregation_energy_eV": -3.4}, "PBEsol": {"guest_Hirshfeld_moment_muB": 0.0}, "RPBE": {"guest_Hirshfeld_moment_muB": 0.0}}, {"form": "in place of Si, 1.4 Å from the plane", "such_places_per_nm2": 1.7, "r²SCAN": {"site_without_the_guest": {"neighbours": "3 Ti at a mean 2.61 Å, 7 Si at a mean 2.77 Å and 3 C at a mean 3.50 Å", "Voronoi_volume_A3": 14.8}, "guest_off_that_site_A": 1.2, "guest_to_neighbours_A": {"Si": [2.35, 2.39, 2.42, 2.46, 2.61, 2.68, 2.87], "Ti": [2.78, 2.96, 3.11]}, "guest_Voronoi_volume_A3": 14.3, "largest_move_of_the_host_A": 1.07, "guest_Bader_charge_e": -1.08, "guest_Hirshfeld_moment_muB": 0.0, "segregation_energy_eV": -2.6}}, {"form": "in place of Si, 1.1 Å from the plane", "such_places_per_nm2": 1.7, "r²SCAN": {"site_without_the_guest": {"neighbours": "4 Si at a mean 2.54 Å, 3 Ti at a mean 2.62 Å and 3 C at a mean 3.47 Å", "Voronoi_volume_A3": 14.8}, "guest_off_that_site_A": 0.43, "guest_to_neighbours_A": {"Si": [2.36, 2.44, 2.47, 2.55, 2.56, 2.69, 2.72], "Ti": [2.54, 2.65]}, "guest_Voronoi_volume_A3": 13.3, "largest_move_of_the_host_A": 0.6, "guest_Bader_charge_e": -1.06, "guest_Hirshfeld_moment_muB": 0.0, "segregation_energy_eV": -2.0}}, {"form": "in place of Si, 2.7 Å from the plane (the tightest site)", "such_places_per_nm2": 1.7, "r²SCAN": {"site_without_the_guest": {"neighbours": "7 Si at a mean 2.67 Å and 4 Ti at a mean 2.69 Å", "Voronoi_volume_A3": 13.6}, "guest_off_that_site_A": 0.98, "guest_to_neighbours_A": {"Si": [2.34, 2.39, 2.45, 2.5, 2.54, 2.66], "Ti": [2.77, 3.01, 3.03, 3.19, 3.26, 3.44]}, "guest_Voronoi_volume_A3": 13.8, "largest_move_of_the_host_A": 0.57, "guest_Bader_charge_e": -0.98, "guest_Hirshfeld_moment_muB": 0.0, "segregation_energy_eV": -1.87}}, {"form": "in place of Si, 1.1 Å from the plane", "such_places_per_nm2": 1.7, "r²SCAN": {"site_without_the_guest": {"neighbours": "5 Si at a mean 2.68 Å, 4 Ti at a mean 2.62 Å and 2 C at a mean 3.43 Å", "Voronoi_volume_A3": 14.5}, "guest_off_that_site_A": 0.72, "guest_to_neighbours_A": {"Si": [2.38, 2.54, 2.56, 2.63, 2.69, 2.71, 2.72], "Ti": [2.61, 2.65, 2.95], "C": [3.19, 3.61, 3.62]}, "guest_Voronoi_volume_A3": 14.0, "largest_move_of_the_host_A": 0.49, "guest_Bader_charge_e": -0.98, "guest_Hirshfeld_moment_muB": 0.0, "segregation_energy_eV": -1.69}}, {"form": "in place of Si, 3.2 Å from the plane", "such_places_per_nm2": 1.7, "r²SCAN": {"site_without_the_guest": {"neighbours": "6 Si at a mean 2.68 Å and 5 Ti at a mean 2.76 Å", "Voronoi_volume_A3": 14.2}, "guest_to_neighbours_A": {"Si": [2.39, 2.45, 2.47, 2.56, 2.61, 2.73], "Ti": [2.64, 2.8, 2.85, 2.93, 2.99]}, "guest_Voronoi_volume_A3": 13.6, "largest_move_of_the_host_A": 0.35, "guest_Bader_charge_e": -1.08, "guest_Hirshfeld_moment_muB": 0.0, "segregation_energy_eV": -1.61}}], "lowest_form": {"segregation_energy_eV": {"r²SCAN": -3.4, "PBEsol": -3.24, "RPBE": -3.1}, "agreement": "The methods agree on the sign. In r²SCAN, PBEsol and RPBE the interface binds the guest. They span 0.30 eV, or 9% of the largest."}, "cohesion": {"method": "The cell is parted between its two materials by 13 Å of vacuum, with a dipole correction, and relaxed. The change in the work of separation is the guest's energy on the faces less that in its lowest form at the interface (Rice and Wang's measure), so a positive one strengthens it and a negative one embrittles it. This is ideal brittle parting, with no plasticity, and it matters only as far as the guest gathers there. r²SCAN relaxed 4 of the potential's forms on the faces. The two materials stay joined at the cell's second interface.", "lab_check": "This sort missed its lab check, of the sign of a guest's effect on adhesion. With the guest in the lowest form that counted on either face, r²SCAN (in some cases r²SCAN+rVV10) had the right sign in 12 of 13 cases where it lowers a measured adhesion, and in 6 of 11 where it raises one (3 of 11 before we found values on oxides' faces unsound, and stopped counting them). With the guest kept on the wire's face those were 9 of 13 and 9 of 11. Most of the measurements are loose, and a bare face can be far more reactive than a real one.", "doubts": ["Some of these results are doubtful; see the notes after them."], "with_the_guest_on_the_face_of_the_wire": {"form": "in place of Si, 0.8 Å beneath the outermost plane of the face of TiSi2, though open to the vacuum", "r²SCAN": {"site_without_the_guest": {"neighbours": "5 Si at a mean 2.66 Å and 2 Ti at a mean 2.60 Å"}, "guest_off_that_site_A": 0.39, "guest_to_neighbours_A": {"Si": [2.35, 2.35, 2.54, 2.55, 2.57, 2.6, 2.64], "Ti": [2.95, 3.0, 3.05]}, "largest_move_of_the_host_A": 0.98, "guest_Bader_charge_e": -1.1, "guest_Hirshfeld_moment_muB": 0.02, "change_in_work_function_eV": 0.06, "segregation_energy_eV": -2.43}, "PBEsol": {"guest_Hirshfeld_moment_muB": 0.0}, "RPBE": {"guest_Hirshfeld_moment_muB": 0.01}, "change_in_work_of_separation_eV_per_guest": {"r²SCAN": 0.97, "PBEsol": 0.9, "RPBE": 0.95}}, "with_the_guest_on_the_face_of_the_other_material": {"form": "1.6 Å beyond the outermost plane of the face of SiC, with one Si site left empty on the other face", "r²SCAN": {"site_without_the_guest": {"neighbours": "5 Si at a mean 2.66 Å and 2 Ti at a mean 2.60 Å"}, "guest_to_neighbours_A": {"Si": [2.33, 2.33, 2.33], "C": [2.35]}, "largest_move_of_the_host_A": 0.29, "guest_Bader_charge_e": -0.8, "guest_Hirshfeld_moment_muB": 0.97, "change_in_work_function_eV": -0.51}, "PBEsol": {"guest_Hirshfeld_moment_muB": 0.92}, "RPBE": {"guest_Hirshfeld_moment_muB": 0.93}}, "notes_on_the_results": {"doubts": ["A form that counts on the faces moves three or more of the host's atoms by over 0.6 Å in this narrow cell, so its energy may depend on the coverage. ", "In r²SCAN, PBEsol and RPBE, on the faces, the cell without the guest is magnetic, and the guest can change its moments."]}}, "structure": {"about": "The lowest form at the interface, relaxed in r²SCAN, in Å, from the guest outwards. The interface is normal to z.", "cell": [[7.115, 4.132, 0.0], [-7.158, 4.132, 0.0], [-0.29, -1.287, 25.18]], "atoms": "Ru 0.00 0.00 0.00; Si -0.18 -1.42 -1.91; Si -0.02 1.44 -1.95; Si -0.16 -0.31 2.44; Ti -2.20 -1.30 0.57; Si 2.29 -1.31 0.27; Si -0.14 2.64 0.25; Si 2.28 1.44 0.26; Si 0.02 -2.70 0.28; Si -2.51 1.34 0.11; Ti 2.33 0.02 -1.90; Ti -2.48 -0.01 -1.96; C 0.14 1.43 3.18; Si 1.85 1.98 2.57; C 1.14 -1.51 3.22; C -1.90 -0.97 3.08; Si -1.18 2.65 2.54; Si 2.84 -0.95 2.59; Si 2.27 2.77 -1.81; Si -3.24 0.28 2.54; Si -2.49 2.73 -1.94; Si 0.76 -3.24 2.59; Si 1.08 0.67 -4.03; Si -1.24 -0.66 -4.05; Si -2.27 -2.83 2.60; Ti -0.10 4.12 -1.85; C 3.16 0.81 3.27; Ti 1.13 -2.05 -4.00; Ti 4.69 -0.04 0.22; Ti -1.28 2.08 -4.06; C -2.91 2.03 3.18; Ti -4.90 0.01 0.41; Si 4.68 1.48 -1.80; Si 0.13 1.42 5.07; Si -4.79 1.39 -1.86; Si 3.52 -0.66 -4.04; Si 1.12 3.48 -4.00; Si 1.15 -1.52 5.09; Si -1.91 -0.95 5.02; Si -3.70 0.69 -4.04; Ti 3.47 2.08 -4.00; C -4.97 -0.32 3.09; C 1.48 0.24 5.73; C -1.58 0.81 5.67; Si 3.17 0.82 5.12; C -0.55 -2.12 5.69; Si -2.93 2.01 5.07; Si 1.13 -0.67 -6.14; Si -1.31 0.68 -6.16; Si -0.87 -3.90 5.12; C 0.46 3.19 5.69; Ti 1.08 2.09 -6.15; Ti -1.26 -2.06 -6.15; C 2.52 -2.72 5.68; C -3.61 -1.52 5.67; C 6.25 0.23 3.27; Si 3.46 0.70 -6.14; Si 5.82 0.69 -3.99; Si -4.97 -0.34 5.04; Si -3.63 -0.67 -6.14; Si -1.26 3.49 -6.14; C 4.54 -0.36 5.72; Ti -3.66 2.08 -6.16; Si 1.48 0.24 7.60; Si -1.58 0.81 7.57; Si -0.55 -2.11 7.57; C -0.22 -0.35 8.20; Si 0.45 3.18 7.57; Ti -0.08 0.03 -8.27; Si 2.53 -2.72 7.58; Si -3.60 -1.53 7.57; C 1.81 2.02 8.19; Si -6.08 0.68 -6.13; Si 2.25 -1.36 -8.26; C -1.26 2.58 8.18; Si 2.30 1.39 -8.26; Si -2.48 -1.34 -8.26; Si -2.42 1.40 -8.27; Si -0.03 -2.73 -8.31; C 2.84 -0.97 8.22; Si -0.14 2.77 -8.32; C -3.27 0.23 8.22; Si 4.53 -0.36 7.60; C 0.82 -3.31 8.18; C -2.24 -2.71 8.19; Ti 4.67 -0.01 -8.27; Ti -4.85 0.05 -8.26; Si -0.21 -0.36 10.08; Si 1.83 1.99 10.09; Si -1.24 2.59 10.06; Si -0.13 -1.37 -10.38; Si -0.06 1.43 -10.40; Si 2.84 -0.94 10.12; Si 0.82 -3.31 10.05; Si -3.27 0.21 10.13; Si -2.26 -2.73 10.09; Ti 2.37 0.00 -10.44; Ti -2.55 0.05 -10.44; C 0.10 1.45 10.69; Si 2.21 2.74 -10.29; C 1.12 -1.53 10.76; C -1.87 -0.96 10.75; Si -2.50 2.67 -10.44; C 3.17 0.83 10.62; Ti -0.12 4.16 -10.56; Si 4.70 1.46 -10.29; C -0.87 -3.94 10.68; Si -4.82 1.50 -10.42; C 4.22 -2.17 10.76; C -4.96 -0.33 10.76; Si 1.15 0.56 -12.53; Si -1.30 -0.48 -12.52; Ti -1.53 0.74 12.49; Si 0.75 1.70 12.58; Ti 0.77 -3.24 12.59; Ti 3.46 2.11 -12.38; Si 4.09 -0.36 -12.51; Si -4.23 0.45 -12.52; Si 5.60 -0.04 12.55"}, "run_times": ["relaxations with the learned potential PET-MAD, which propose the guest's sites, 3 runs (96 to 119 atoms): 95 to 295 s each on 16 vCPUs (AMD EPYC).", "r²SCAN relaxation, 26 runs (96 to 119 atoms): 79 to 1,791 s each on 8 vCPUs (AMD EPYC, AMD EPYC 9755, Intel Xeon).", "r²SCAN single point, with a search for lower electronic states, in the DFT code, 9 runs (96 to 119 atoms): 330 to 811 s each on 8 vCPUs (AMD EPYC, Intel Xeon).", "PBEsol stresses of the perfect crystal, for its lattice, in the DFT code (6 atoms): 76 s on 16 vCPUs (AMD EPYC).", "PBEsol single point, with a search for lower electronic states, in the DFT code, 4 runs (96 to 119 atoms): 151 to 269 s each on 8 vCPUs (AMD EPYC, AMD EPYC 9755).", "RPBE stresses of the perfect crystal, for its lattice, in the DFT code (6 atoms): 59 s on 16 vCPUs (AMD EPYC).", "RPBE single point, with a search for lower electronic states, in the DFT code, 4 runs (96 to 119 atoms): 175 to 303 s each on 8 vCPUs (AMD EPYC, AMD EPYC 9755, Intel Xeon).", "r²SCAN single point, with a search for lower electronic states, in the DFT code, 4 runs (119 atoms): 568 to 1,363 s each on 16 vCPUs (AMD EPYC, Intel Xeon).", "r²SCAN single point, with a search for lower electronic states, in the DFT code, 4 runs (119 atoms): 45 to 60 s each on one H100.", "PBEsol single point, with a search for lower electronic states, in the DFT code, 2 runs (119 atoms): 430 to 741 s each on 16 vCPUs (Intel Xeon).", "PBEsol single point, with a search for lower electronic states, in the DFT code (119 atoms): 32 s on one H100.", "RPBE single point, with a search for lower electronic states, in the DFT code, 2 runs (119 atoms): 344 to 746 s each on 16 vCPUs (AMD EPYC, Intel Xeon).", "RPBE single point, with a search for lower electronic states, in the DFT code (119 atoms): 35 s on one H100."]}